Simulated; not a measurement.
{"formula": "AgTcF5", "space_group": "C2/c", "property": "magnetic ground state among collinear orders", "method": {"name": "r²SCAN", "program": "dft", "known_error": "On insulators without a U in our tests, it told rightly whether a magnet has a net moment or is an antiferromagnet in 124 of 135, missed measured ordered moments by 0.4 μB on average, and gave an order to 9 of 22 that really have none. Its competing phases and elements may have used any of our builds. Put on one zero, their energies agreed within 0.13 meV per atom in nine of ten, but about one magnetic run in fifty ended in another state."}, "notes": ["The moments are spins alone, and a site's is that within a sphere whose radius is about 0.4 of its atom's shortest bond. That holds only a third to three quarters of a 4d or 5d ion's spin.", "A label such as F2 counts that element's sites, in the structure's order."], "caution": "Some of these results are doubtful; see the notes after them.", "structure": {"cell": {"a": 8.914, "b": 6.752, "c": 7.844, "beta": 112.26}, "sites": [["Ag", "4e", 0, 0.4822, 0.25], ["Tc", "4a", 0, 0, 0], ["F", "4e", 0, 0.0504, 0.25], ["F", "8f", 0.0572, 0.275, 0.9973], ["F", "8f", 0.2233, 0.0756, 0.6105]], "relaxed_in": "r²SCAN", "starting_structure": "a calculated one from the Alexandria database"}, "values": {"magnetic_order": "antiferromagnetic", "kind_of_order_is_decided_in_this_method": true, "net_moment_μB_per_formula_unit": 0.0, "site_moments_μB": {"Tc": [1.66, -1.66], "F2": [0.08, -0.08], "F3": [0.1, -0.1]}, "list_of_orders": [{"order": "spins opposed in all of the Tc–Tc pairs at 3.90 Å and all at 5.61 Å", "energy_meV_per_magnetic_atom": -21}, {"order": "the ground state's order (spins opposed in all of the Tc–Tc pairs at 3.90 Å and none at 5.61 Å)", "energy_meV_per_magnetic_atom": -21}, {"order": "spins opposed in all of the Tc–Tc pairs at 3.90 Å and half at 5.61 Å", "energy_meV_per_magnetic_atom": -21}, {"order": "spins opposed in half of the Tc–Tc pairs at 3.90 Å and none at 5.61 Å", "energy_meV_per_magnetic_atom": -10.0}, {"order": "parallel spins", "energy_meV_per_magnetic_atom": 0}]}, "ground_state": {"method": "r²SCAN", "program": "dft", "energy_above_hull_meV_per_atom": 11}, "notes_on_the_results": {"notes": ["By their coarse meshes of k-points, the list's energies can be several meV off.", "Another structure of this formula, one built by analogy with a form of AgCoF₅, in space group C2/c too but with its atoms arranged differently, lies 6 meV per atom below the crystal.", "Spins are opposed in all of the Tc–Tc pairs at 3.92 Å and in none at 5.59 Å. The spins form alternating (001) layers, 3.6 Å apart. The pairs that F bridges at over 140° are Tc–F–Tc at 3.92 Å (160°), all opposed.", "This is the lowest state found from nine collinear starts. The list's distances and energies, per Tc, are from rougher runs with fewer k-points, on the structure relaxed from parallel spins. With the two compared states relaxed and with the full k-points, this state lies 25 meV per Tc below parallel spins. The list leaves out further states, from −9.9 up.", "Without a U, the gap in r²SCAN of a compound with moments on an open d shell can be several times too narrow."]}}